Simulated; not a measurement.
{"formula": "NaBiSiS4", "space_group": "P2_1/c", "property": "Bader charges", "method": {"name": "r²SCAN, with Bader's analysis of the density", "program": "our DFT code", "known_error": "In our tests on over 100 crystals, our DFT code's and VASP's mean charges of an element differed by 0.01 e in the median, and by about 0.3 e at most, in perchlorates, where our DFT code's match a calculation with all the electrons."}, "notes": ["Sites are numbered by element in the order of the structure's list, and are given only where an element's atoms differ by 0.05 e or more.", "A Bader charge is not an oxidation state: in a salt it's usually smaller, and in an alloy it also counts how the atoms share the space.", "Our own script averages the atoms' charges, and gives any maximum of the density on a bond between two like atoms of a non-metal or metalloid to those atoms.", "The values leave out spin–orbit coupling.", "The remaining notes are on the crystal's structure and ground state.", "Without spin–orbit coupling, the gap in r²SCAN of a compound of Pb, Bi or Po can be far wider than the real one, as it is in PbTe and Bi₂Te₃.", "With spin–orbit coupling a gap in r²SCAN is usually too narrow, so it needn't be nearer the real one than the gap without."], "values": {"mean_charges_e": {"Na": 0.89, "Bi": 1.42, "Si": 2.7, "S": -1.25}, "charges_of_unlike_sites_e": {"S1": -1.28, "S2": -1.18, "S3": -1.25, "S4": -1.3}, "mean_basin_volumes_Å3": {"Na": 10.7, "Bi": 22.6, "Si": 5.5, "S": 32.9}}, "structure": {"cell": {"a": 6.524, "b": 6.78, "c": 16.038, "beta": 105.77}, "sites": [["Na", "4e", 0.2477, 0.2626, 0.4701], ["Bi", "4e", 0.2623, 0.1671, 0.2191], ["Si", "4e", 0.2826, 0.7458, 0.8526], ["S", "4e", 0.0666, 0.7857, 0.9282], ["S", "4e", 0.1075, 0.7041, 0.7184], ["S", "4e", 0.4823, -0.0008, 0.8693], ["S", "4e", 0.5108, 0.0031, 0.618]], "relaxed_in": "r²SCAN", "starting_structure": "a guess, made by putting other elements into another crystal's structure, and relaxing or resizing it with learned potentials"}, "ground_state": {"method": "r²SCAN", "program": "our DFT code", "energy_above_hull_meV_per_atom": 1, "magnetic_order": "none"}, "run_times": {"this_property": ["Our DFT code, r²SCAN single point with Bader charges (28 atoms, 60 k-points): 18 s on 16 vCPUs (Intel Xeon)."]}}